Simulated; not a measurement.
{"film": "amorphous Nb₂O₅", "guest": "Co", "method": "Plane-wave PAW DFT in our DFT code, at Γ, in fixed periodic cells with one added atom of the guest. Many starts were proposed by a learned potential, and r²SCAN found every structure here, with a cutoff of 330 eV, coarse grids and a held total spin. Energies are single points at those structures, with a free spin and the program's search for lower electronic states, in r²SCAN, r²SCAN+rVV10 and PBEsol at 570 eV, and in HSE06 and DD-PBE0 at 510 eV. (The cutoffs are smooth, and the program's warnings quote their upper ends, 10% higher.) Another method may prefer another site, spin or path than r²SCAN's. DD-PBE0 is PBE0 with 1/ε∞ of exact exchange, here 0.21. A full shell with a wide gap was tested for a magnetic state only in r²SCAN. There is no spin–orbit coupling, and no thermal or zero-point term. A cell's highest filled and lowest empty Kohn–Sham levels are given where they lie at the guest, shifted for its images, which can put them outside the gap.", "cells": "The film is modelled by 6 periodic cells, with no surface, which were chosen from 8 for a low energy and a wide gap. First the learned potential PET-MAD-S 1.6 quenched them from the melt at a median rate of about 60 K/ps, with springs to keep hot anions from pairing. r²SCAN, in an earlier build of our DFT code, then aged each by keeping whichever of over 100 local disturbances lowered it, and r²SCAN+rVV10 relaxed it to zero stress. This record uses 2 of them.", "check_against_measurements": "We found no measured energy of solution or charge level to check these against. Ten ions' bonds in silica, two silicate glasses and As₂Se₃ were a mean of 3.7% from those in X-ray absorption, and mostly too long, which missed our mark of 3%. The measured ions have compensating charges nearby, which these lack, and six are in a glass of another composition.", "known_errors": "Cells scatter by a median 0.14 eV, and in 10 trials another seed's first search moved the stablest energy by a mean of 0.15 eV (each about 6% of a typical one), and at worst by 0.65 eV. In cells four times as large, 9 energies at charge +1 moved by a mean of 0.02 eV (about 1%), 16 at +2 by 0.10 eV (2%), and 10 at higher charges by 0.25 eV (5%), and at worst by 0.53 eV. About a tenth of charged sites have a potential that is centred away from the guest, and can be further off. VASP's r²SCAN, at the same structures, differed from 21 energies of solution by a mean of 0.04 eV (1.5%). A search twice as hard found a site over 0.1 eV lower for 16 of 81 charges, and ended that much higher for 3. Real films have rarer and deeper sites, and other defects, than a few small cells do, and their density may differ.", "film_alone": {"atoms_in_a_cell": {"Nb": 30, "O": 75}, "density_g_per_cm3": 4.68, "r²SCAN_permittivity_at_Γ_as_a_median_of_three_cells": {"static": 28.26, "optical": 4.8}, "gap_at_Γ_eV": {"r²SCAN": 3.12, "r²SCAN+rVV10": 3.12, "PBEsol": 2.72, "HSE06": 4.12, "DD-PBE0": 4.53}}, "definitions": "An energy of solution is that of moving one atom from its own crystal (ferromagnetic hcp Co, relaxed in each semilocal method on a dense mesh), or from the vacuum, to the lowest site found in a cell. Any electrons go to or from the middle of that method's gap. A real contact sets another Fermi level, and each eV higher adds the charge × 1 eV, so a negative energy needn't mean that the metal dissolves. A charge is the whole cell's, and needn't be the guest's oxidation state. Its images are corrected by Kumagai and Oba's scheme. Charges from −1 to +3 were tried. A learned potential relaxed over 100 starts in a cell, in its voids and its bonds, and at each charge r²SCAN relaxed the lowest few and some others. In cell 1 r²SCAN also started from low sites found there for Au, Ru and Fe. In cell 2 r²SCAN also started from low sites found there for W, Fe and Mo. The guest replaces no atom, so a slow reaction with the film could end lower. A charge has values only if r²SCAN leaves no loose electron, hole or spin in the film in at least half of the cells, though the film's own bonds may take up or give a pair of electrons. A level under 0 or over the gap lies in a band. Two of the film's atoms count as bonded up to 0.33 Å over their covalent radii's sum, unless both are Si, Ge, B or P and they share two or more N, O or C neighbours. A bond is listed as broken or made only if their distance also changes by over 0.5 Å, and a metal's contacts with metals, Si or Ge aren't listed.", "stablest_charge_at_mid-gap": {"r²SCAN": "+2", "r²SCAN+rVV10": "+2", "PBEsol": "+3", "HSE06": "+2", "DD-PBE0": "+2"}, "its_mean_energy_of_solution_eV": {"from_its_crystal": {"r²SCAN": -1.84, "r²SCAN+rVV10": -1.94, "PBEsol": -0.86}, "from_the_free_atom": {"r²SCAN": -6.47, "r²SCAN+rVV10": -6.83, "PBEsol": -6.68, "HSE06": -6.24, "DD-PBE0": -6.18}}, "references'_moments_μB": {"the_free_atom": 3.0, "an_atom_of_its_crystal": {"r²SCAN": 1.8, "r²SCAN+rVV10": 1.7, "PBEsol": 1.6}}, "mean_charge_levels_over_the_valence_edge_eV": {"r²SCAN": {"+3/+2": 1.35, "+2/+1": 2.76, "+1/0": 2.96}, "r²SCAN+rVV10": {"+3/+2": 1.32, "+2/+1": 2.8, "+1/0": 2.93}, "PBEsol": {"+3/+2": 1.62, "+2/+1": 2.16, "+1/0": 2.32}, "HSE06": {"+3/+2": 1.71, "+2/0": 3.9}, "DD-PBE0": {"+3/+2": 1.97, "+2/0": 3.99}}, "methods_agree_on": {"the_stablest_charge": false, "the_sign_from_its_crystal": true, "the_sign_from_the_free_atom": true}, "by_charge": {"0": {"mean_from_its_crystal_eV": {"r²SCAN": 0.76, "r²SCAN+rVV10": 0.67, "PBEsol": 1.16}, "mean_from_the_free_atom_eV": {"r²SCAN": -3.87, "r²SCAN+rVV10": -4.22, "PBEsol": -4.66, "HSE06": -2.56, "DD-PBE0": -2.73}, "r²SCAN_lowest_sites": {"cell 1": {"from_its_crystal_eV": 0.96, "the_same_in_VASP_6.6.1_eV": 1.01, "film's_bonds_changed": {"broken": {"Nb–O": 2}, "made": {"Nb–O": 1}}, "neighbours_Å": "O 1.96, O 2.02, O 2.04, O 2.08, O 2.10, O 2.29, Nb 2.57", "guest's_Bader_charge_e": 1.09, "cell's_moment_μB": 3.0, "guest's_Hirshfeld_moment_μB": 1.99, "atoms_within_3.6_Å_of_the_guest_xyz": "O -1.62 0.97 -0.52; O 0.67 1.79 0.64; O 1.54 -1.24 0.50; O -0.81 -1.80 -0.66; O 1.01 0.50 -1.77; O -1.04 -0.80 1.87; Nb -0.01 -2.28 1.18; Nb 2.11 0.73 1.39; Nb -1.13 2.66 0.33; Nb 2.74 -0.73 -1.42; O -1.38 1.68 2.31; O 3.27 0.55 -0.09; Nb 0.20 1.54 -3.04; O 1.46 0.25 3.12; O -0.50 3.03 -1.69; O -3.34 -0.90 -0.71; O 1.63 -1.91 -2.54"}, "cell 2": {"from_its_crystal_eV": 0.56, "film's_bonds_changed": {"made": {"Nb–O": 1}}, "neighbours_Å": "O 1.94, O 1.96, O 2.05, O 2.10, O 2.26, Nb 2.50, Nb 2.55", "guest's_Bader_charge_e": 0.79, "cell's_moment_μB": 1.0, "guest's_Hirshfeld_moment_μB": 1.47, "highest_filled_level": {"over_the_film's_valence_edge_eV": 2.25, "share_on_the_guest": 0.69}, "atoms_within_3.6_Å_of_the_guest_xyz": "O -1.89 -0.05 0.41; O -0.24 1.82 -0.67; O 2.00 -0.02 -0.45; O -0.16 -0.59 -2.01; O 1.09 0.31 1.96; Nb -1.25 -1.73 1.31; Nb 1.21 -1.88 -1.24; Nb -0.37 1.19 -2.72; O 1.17 -2.85 0.64; Nb 2.95 0.71 1.41; O -0.24 -1.82 2.86; O 1.69 1.19 -2.77; O -1.72 0.50 2.96"}}}, "+1": {"mean_from_its_crystal_eV": {"r²SCAN": -0.64, "r²SCAN+rVV10": -0.7, "PBEsol": 0.2}, "mean_from_the_free_atom_eV": {"r²SCAN": -5.27, "r²SCAN+rVV10": -5.59, "PBEsol": -5.62, "HSE06": -4.32, "DD-PBE0": -4.43}, "r²SCAN_lowest_sites": {"cell 1": {"from_its_crystal_eV": -0.47, "the_same_in_VASP_6.6.1_eV": -0.42, "charge_correction_in_that_eV": 0.06, "film's_bonds_changed": {"broken": {"Nb–O": 1}, "made": {"Nb–O": 1}}, "neighbours_Å": "O 1.96, O 2.02, O 2.04, O 2.08, O 2.10, O 2.29, Nb 2.56", "guest's_Bader_charge_e": 1.09, "cell's_moment_μB": 2.0, "guest's_Hirshfeld_moment_μB": 2.0, "highest_filled_level": {"over_the_film's_valence_edge_eV": 1.97, "share_on_the_guest": 0.81}, "atoms_within_3.6_Å_of_the_guest_xyz": "O -1.62 0.97 -0.52; O 0.67 1.79 0.65; O 1.55 -1.23 0.50; O -0.80 -1.80 -0.66; O 1.01 0.49 -1.77; O -1.03 -0.80 1.88; Nb -0.01 -2.27 1.19; Nb 2.12 0.73 1.39; Nb -1.12 2.65 0.33; Nb 2.74 -0.76 -1.40; O -1.38 1.68 2.31; O 3.27 0.56 -0.10; Nb 0.22 1.53 -3.04; O 1.47 0.26 3.12; O -0.49 3.02 -1.69; O -3.34 -0.89 -0.72; O 1.64 -1.91 -2.53"}, "cell 2": {"from_its_crystal_eV": -0.81, "charge_correction_in_that_eV": 0.07, "film's_bonds_changed": {"broken": {"Nb–O": 6}, "made": {"Nb–O": 7}}, "neighbours_Å": "O 1.97, O 1.98, O 2.08, O 2.18, O 2.42", "guest's_Bader_charge_e": 1.07, "cell's_moment_μB": 2.0, "guest's_Hirshfeld_moment_μB": 2.03, "highest_filled_level": {"over_the_film's_valence_edge_eV": 2.18, "share_on_the_guest": 0.8}, "atoms_within_3.6_Å_of_the_guest_xyz": "O 0.99 -0.06 -1.70; O -1.95 0.22 0.25; O 0.66 1.83 0.73; O 0.08 -0.35 2.15; O 1.95 -1.27 0.65; O -1.50 -1.96 -1.23; Nb -2.29 -0.22 -1.59; Nb 0.50 -2.23 1.77; Nb 0.67 1.42 2.63; O -1.84 1.54 -2.15; O 0.16 -3.43 0.33; O -1.59 -2.43 1.94; Nb 0.80 -0.21 -3.43"}}}, "+2": {"mean_from_its_crystal_eV": {"r²SCAN": -1.84, "r²SCAN+rVV10": -1.94, "PBEsol": -0.6}, "mean_from_the_free_atom_eV": {"r²SCAN": -6.47, "r²SCAN+rVV10": -6.83, "PBEsol": -6.42, "HSE06": -6.24, "DD-PBE0": -6.18}, "r²SCAN_lowest_sites": {"cell 1": {"from_its_crystal_eV": -1.76, "the_same_in_VASP_6.6.1_eV": -1.7, "charge_correction_in_that_eV": 0.23, "film's_bonds_changed": {"broken": {"Nb–O": 2}, "made": {"Nb–O": 5}}, "neighbours_Å": "O 1.92, O 2.01, O 2.11, O 2.12, O 2.16, O 2.22", "guest's_Bader_charge_e": 1.43, "cell's_moment_μB": 3.0, "guest's_Hirshfeld_moment_μB": 2.62, "highest_filled_level": {"over_the_film's_valence_edge_eV": 1.08, "share_on_the_guest": 0.83}, "atoms_within_3.6_Å_of_the_guest_xyz": "O -1.89 -0.24 0.19; O 0.53 -1.62 1.07; O 1.89 0.84 0.41; O -0.04 0.98 -1.88; O -0.49 1.59 1.38; O 0.24 -1.63 -1.49; Nb 1.23 1.84 2.03; O 1.29 -0.02 2.85; Nb 0.72 -0.47 -3.06; Nb -2.58 1.66 0.87; O 2.31 0.20 -2.24; Nb 3.21 -0.26 -0.57; O -2.01 2.53 -0.66; Nb 1.01 -3.15 -0.22; O 2.62 -2.03 -0.54; Nb -0.48 2.85 -1.90; O -1.53 -0.80 -3.05"}, "cell 2": {"from_its_crystal_eV": -1.92, "charge_correction_in_that_eV": 0.22, "film's_bonds_changed": {"broken": {"Nb–O": 6}, "made": {"Nb–O": 2}}, "neighbours_Å": "O 1.90, O 1.92, O 1.96, O 2.01, O 2.33", "guest's_Bader_charge_e": 1.41, "cell's_moment_μB": 3.0, "guest's_Hirshfeld_moment_μB": 2.6, "highest_filled_level": {"over_the_film's_valence_edge_eV": 1.09, "share_on_the_guest": 0.8}, "lowest_empty_level": {"over_the_film's_valence_edge_eV": 2.82, "share_on_the_guest": 0.44}, "atoms_within_3.6_Å_of_the_guest_xyz": "O -1.81 0.33 0.45; O -0.19 1.00 -1.63; O -0.38 -1.84 -0.57; O 1.05 -0.37 1.67; O 1.97 -0.77 -0.98; O -0.65 2.82 0.56; Nb 2.91 -0.07 0.91; Nb -1.36 -2.80 0.69; Nb -0.45 2.91 -1.38; O -0.43 1.55 2.96; O 2.80 1.75 0.75; Nb 1.25 -2.62 -1.77; O -0.11 -1.62 -3.05; Nb -0.32 0.10 -3.45; Nb 0.33 0.01 3.49"}}}, "+3": {"mean_from_its_crystal_eV": {"r²SCAN": -1.63, "r²SCAN+rVV10": -1.7, "PBEsol": -0.86}, "mean_from_the_free_atom_eV": {"r²SCAN": -6.26, "r²SCAN+rVV10": -6.59, "PBEsol": -6.68, "HSE06": -5.89, "DD-PBE0": -5.88}, "r²SCAN_lowest_sites": {"cell 1": {"from_its_crystal_eV": -1.72, "the_same_in_VASP_6.6.1_eV": -1.65, "charge_correction_in_that_eV": 0.34, "film's_bonds_changed": {"broken": {"Nb–O": 2}, "made": {"Nb–O": 1}}, "neighbours_Å": "O 1.82, O 1.89, O 1.89, O 1.91, O 1.92, O 1.98", "guest's_Bader_charge_e": 1.52, "cell's_moment_μB": 0.0, "highest_filled_level": {"over_the_film's_valence_edge_eV": 0.27, "share_on_the_guest": 0.62}, "lowest_empty_level": {"over_the_film's_valence_edge_eV": 2.51, "share_on_the_guest": 0.46}, "atoms_within_3.6_Å_of_the_guest_xyz": "O -1.42 1.03 -0.47; O 0.73 1.60 0.69; O -0.63 -1.66 -0.64; O 0.97 0.46 -1.59; O 1.54 -1.01 0.52; O -0.85 -0.61 1.69; Nb 0.13 -2.29 1.21; Nb -1.00 2.79 0.39; Nb 2.39 0.97 1.55; Nb 2.86 -0.68 -1.31; O -1.30 1.82 2.31; O -3.13 -0.82 -0.80; Nb 0.32 1.59 -2.94; O 3.38 0.65 0.00; O -0.31 3.14 -1.59; Nb -2.27 -2.31 -1.48"}, "cell 2": {"from_its_crystal_eV": -1.54, "charge_correction_in_that_eV": 0.41, "film's_bonds_changed": {"broken": {"Nb–O": 3}, "made": {"Nb–O": 5}}, "neighbours_Å": "O 1.81, O 1.88, O 1.92, O 2.02, O 2.08", "guest's_Bader_charge_e": 1.65, "cell's_moment_μB": 4.0, "guest's_Hirshfeld_moment_μB": 2.97, "highest_filled_level": {"over_the_film's_valence_edge_eV": 0.08, "share_on_the_guest": 0.28}, "lowest_empty_level": {"over_the_film's_valence_edge_eV": 1.52, "share_on_the_guest": 0.74}, "atoms_within_3.6_Å_of_the_guest_xyz": "O 0.67 1.22 1.16; O -0.03 -0.14 -1.88; O -0.11 -1.81 0.61; O -1.98 -0.39 -0.12; O 1.99 -0.57 -0.19; Nb -2.00 -0.25 -2.01; O -1.21 -0.53 2.57; Nb 2.70 0.34 1.31; Nb 1.89 -1.14 -2.18; Nb -1.91 -2.08 1.30; O -1.66 2.11 1.77; Nb -0.24 1.15 3.00; O 0.99 -2.74 -1.57; O 1.61 0.16 3.13; O 2.51 0.70 -2.45; O -2.44 1.87 -1.84"}}}}, "charges_with_no_value": {"−1": "In r²SCAN an electron lies in the film, away from the guest, in most or all of the cells."}, "doubts": ["Some of these results are doubtful; see the notes after them."], "notes_on_the_results": {"doubts": ["At charge 0 in cell 1, in r²SCAN, r²SCAN+rVV10, PBEsol, HSE06 and DD-PBE0, an electron lies in the film, away from the guest.", "At charge 0 in cell 1, the program questions the state or energy in HSE06 and DD-PBE0 (changed_orbitals).", "At charge 0 in cell 1, the program questions the state or energy in HSE06 and DD-PBE0 (gap_may_close).", "At charge +1 in cell 1, the program questions the state or energy in HSE06 and DD-PBE0 (changed_orbitals).", "At charge +1 in cell 1, the charge may only just stay at the guest, as it didn't in the search's first look, which can have been at another site.", "At charge +1 in cell 2, the film ends 0.42 eV lower in r²SCAN once the guest is taken out again, and that gain isn't counted.", "At charge +3 in cell 2, the film ends 0.32 eV lower in r²SCAN once the guest is taken out again, and that gain isn't counted."]}, "run_times": ["relaxations with a learned potential, and not DFT, 20 runs (106 atoms): 5 to 18 s each on one shared H100.", "relaxations at each charge, in r²SCAN at the searches' cutoff, in our DFT code, 2 runs (106 atoms): 224 to 362 s each on one H100.", "relaxations at each charge, in r²SCAN at the searches' cutoff, in our DFT code, 9 runs (106 atoms): 1,617 to 4,584 s each on 4 vCPUs (AMD EPYC 9755).", "relaxations of the film with the guest taken out, in r²SCAN at the searches' cutoff, in our DFT code, 9 runs (105 atoms): 136 to 499 s each on 4 vCPUs (AMD EPYC 9755).", "single points in r²SCAN, then r²SCAN+rVV10, then PBEsol, with the search for lower states, in our DFT code, 10 runs (105 to 106 atoms): 90 to 1,158 s each on 8 vCPUs (AMD EPYC, AMD EPYC 9755, Intel Xeon).", "single points in HSE06, then DD-PBE0, with the search for lower states, in our DFT code, 2 runs (105 atoms): 14 to 19 s each on one H200.", "single points in r²SCAN, with the search for lower states, in our DFT code, 8 runs (105 atoms): 116 to 272 s each on 8 vCPUs (AMD EPYC 9755).", "single points in HSE06, then DD-PBE0, with the search for lower states, in our DFT code, 8 runs (106 atoms): 32 to 106 s each on one H100.", "the free atom in r²SCAN, in our DFT code (1 atoms): 367 s on 8 vCPUs (AMD EPYC).", "the free atom in r²SCAN+rVV10, in our DFT code (1 atoms): 169 s on 8 vCPUs (AMD EPYC).", "the free atom in PBEsol, in our DFT code (1 atoms): 37 s on 8 vCPUs (AMD EPYC).", "the free atom in HSE06, in our DFT code (1 atoms): 197 s on 8 vCPUs (AMD EPYC).", "the free atom in DD-PBE0, in our DFT code (1 atoms): 271 s on 8 vCPUs (Intel Xeon).", "the guest's own crystal, relaxed in r²SCAN, in our DFT code (2 atoms): 24 s on 8 vCPUs (AMD EPYC).", "the guest's own crystal, relaxed in r²SCAN+rVV10, in our DFT code (2 atoms): 17 s on 8 vCPUs (AMD EPYC).", "the guest's own crystal, relaxed in PBEsol, in our DFT code (2 atoms): 10 s on 8 vCPUs (AMD EPYC)."]}